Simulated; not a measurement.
{"what": "the C 1s XPS line, atom by atom", "series": ["the C 1s line in this stack, by the atom's bonds and depth, with typical atoms of the commonest and the most unlike bondings", "the C 1s line of C in each bonding at an interface, from that of the 4H-SiC there, by the stack"], "stack": "SiO₂ on the polar faces of 4H-SiC (model 2)", "model": "The clean cell has 280 atoms and is 11.1 × 11.1 Å in the plane. It repeats 15 Å of 4H-SiC and 11 Å of amorphous SiO₂, with no vacuum. In the plane the 4H-SiC has r²SCAN's lattice constant (a = 3.078 Å). The film is one small, fully bonded network of about 2.3 g/cm³, which stands in for the glass. Interface 1 has 11 Si–O bonds to the film, with one C adatom on three Si. Interface 2 has six C–Si and three C–O bonds to the film. The cell is one of 48 networks that were annealed by switching bonds under a model of springs, with eight H atoms on chosen sorts of site. The learned potential PET-MAD relaxed the lowest, and r²SCAN chose among eight for a low energy, a clean gap, a small field in the channel and a usual density. The cell was aged until 47 anneals and pushes with PET-MAD proposed nothing that r²SCAN put 0.01 eV lower. r²SCAN then relaxed its atoms and its period. A real interface has many local structures, and this is only one. The disorder of so small a cell leaves a built-in field of about 0.6 V/nm in the film, in HSE06, which shifts its levels with depth.", "method": "XPS binding energies by ΔSCF in VASP 6.6.1, with plane waves to 420 eV and PAW potentials, in the screened hybrid HSE06, the meta-GGA r²SCAN and the GGA PBEsol, each self-consistent. A binding energy is the total energy with one core electron taken from one atom, less the ground state's, with the atoms held. The valence electrons relax about the hole. The hole is spherical and has no spin, and the other core electrons are frozen, so there are no multiplets, spin–orbit splittings, satellites or widths. The structures were relaxed beforehand in our DFT code's HSE06. The runs have the one k-point (¼, ¼, ¼). The electron leaves the cell, and the hole's periodic images are removed by this study's own solution of Komsa and Pasquarello's model, with the layers' calculated optical permittivities. That leaves a lone hole at its nearest interface, with the thick layer on each side going on for ever, and with any layer of under 8.5 Å between them as it is. No layer has free carriers. The PAW files are C, H, O and Si_GW. VASP's warning from BRMIX comes once, as a charged cell's run starts from neutral atoms' densities, and is harmless there. Where mixing didn't settle, a run went on by direct minimisation, and any error from FEXCP is that first try's.", "known_errors": "Against measurements, this study's HSE06 values (r²SCAN's at metals) were off on average by 0.32 eV (28.4%) in 55 shifts of atoms at interfaces or defects (with the right sign in 50 of the 51 of 0.3 eV or more), 0.33 eV (12.1%) in 16 shifts between layers (with the right sign in 16 of the 16 of 0.3 eV or more) and 0.42 eV (42% of a typical shift of 1 eV) in 38 lines counted from another element's or from a metal's Fermi level. Our marks are 25% with nine right signs in ten for each of the first two groups, and 0.5 eV for the third. By those, the first misses. Without GeO₂'s values, whose miss led us to change Ge's PAW file, the first group was 0.29 eV (26.6%) off, and the first misses. 49 more measured values have no calculated one. A measured peak's assignment to a bonding is itself often inferred, and some were measured on another shell, as Ga's and Ge's 3d. As a test of the frozen core, HSE06's shifts between gas molecules were set against all-electron ΔSCF in PySCF: C 1s was, on average over 6 shifts, 0.09 eV (2%) off, mostly too large. In r²SCAN, a cell of twice the area moved six shifts in three clean stacks by up to 0.04 eV (4% of a shift of 1 eV), and a 4 × 4 mesh of k-points by up to 0.01. A shift between two layers includes this model's interface dipole. Its error can only be judged from the band offsets, which have the functional's own error too. In our DFT code's HSE06 its barrier for holes from 4H-SiC into amorphous SiO₂, at its (0001) face, is 0.59 eV (21%) under the median of 4 laboratories' measurements, which span 1.1 eV.", "conventions": "A shift is positive where the binding energy is higher, and counts from a layer's mean line in the clean stack: C 1s from that of the 4H-SiC. A mean line is that of the layer's regular inner atoms, with their mean initial state and the mean screening of up to three of them. A shift's initial-state part is that of the core's Kohn–Sham level in the ground state, and its final-state part is the rest, which comes from how the hole is screened. Each binding energy is calculated as a difference from the same line in a gas, and put on an absolute scale by the measured C 1s at 290.91 eV in CH₄ (as given in Huang, J. Chem. Theory Comput., 20, 7990, 2024). A shift uses no measured value. The valence edge of 4H-SiC is its bulk's, at the layer's middle in the clean stack, in each functional's own bands, and a crystal's includes spin–orbit coupling. Its distance from this cell's last filled level is our DFT code's, with r²SCAN's for PBEsol. A measurement from the Fermi level is higher by that level's height over the edge. An IAO charge is an atom's charge in our DFT code's intrinsic atomic orbitals, in HSE06, without the hole. Atoms keep their numbers in the clean stack. A depth counts from the plane that divides two layers, which an interface's own atoms can lie on either side of. Interface 1 is the Si face, (0001), of 4H-SiC under SiO₂. Interface 2 is the C face, (000-1), of 4H-SiC under SiO₂.", "mean_lines": [{"line": "C 1s", "layer": "4H-SiC", "inner_atoms": 60, "of_which_a_hole_counts_in_the_mean": 1, "shift_eV": "the zero", "C 1s binding energy from the valence edge of 4H-SiC, eV": {"HSE06": 281.5, "r²SCAN": 281.81, "PBEsol": 282.26}, "standard_deviation_of_their_initial_state_shifts_in_PBEsol_eV": 0.08, "slope_of_the_layer's_initial_state_shifts_along_z_in_PBEsol_eV_per_nm": -0.06, "part of the line that is screening by the other layers, in the continuum model, eV": 0.04}], "atoms_with_a_hole": [{"atom": "C99", "place": "6.4 Å into the 4H-SiC from interface 1", "bonds_angstrom": {"Si112": 1.88, "Si113": 1.885, "Si115": 1.886, "Si84": 1.899}, "iao_charge": -1.06, "C 1s shift, eV": {"HSE06": 0.0, "r²SCAN": -0.01, "PBEsol": -0.01}, "parts_of_PBEsol's_shift_eV": {"initial_state": -0.01, "final_state": 0.0}}, {"atom": "C181", "place": "0.5 Å into the amorphous SiO₂ from interface 1", "bonds_angstrom": {"H182": 1.084, "Si176": 1.997, "Si179": 2.002, "Si178": 2.006}, "iao_charge": -0.77, "C 1s shift, eV": {"HSE06": 0.41, "r²SCAN": 0.41, "PBEsol": 0.33}, "parts_of_PBEsol's_shift_eV": {"initial_state": 0.5, "final_state": -0.17}}, {"atom": "C14", "place": "0.7 Å into the 4H-SiC from interface 2", "bonds_angstrom": {"O264": 1.461, "Si27": 1.895, "Si19": 1.904, "Si30": 1.917}, "iao_charge": -0.55, "C 1s shift, eV": {"HSE06": 1.97, "r²SCAN": 1.96, "PBEsol": 1.89}, "parts_of_PBEsol's_shift_eV": {"initial_state": 1.62, "final_state": 0.27}}, {"atom": "C5", "place": "0.7 Å into the 4H-SiC from interface 2", "bonds_angstrom": {"Si210": 1.849, "Si21": 1.88, "Si18": 1.889, "Si23": 1.892}, "iao_charge": -1.11, "C 1s shift, eV": {"HSE06": 0.32, "r²SCAN": 0.31, "PBEsol": 0.31}, "parts_of_PBEsol's_shift_eV": {"initial_state": 0.08, "final_state": 0.23}}, {"atom": "C7", "place": "0.8 Å into the 4H-SiC from interface 2", "bonds_angstrom": {"H186": 1.093, "Si19": 1.859, "Si25": 1.866, "Si20": 1.874}, "iao_charge": -1.0, "C 1s shift, eV": {"HSE06": 0.24, "r²SCAN": 0.27, "PBEsol": 0.21}, "parts_of_PBEsol's_shift_eV": {"initial_state": -0.18, "final_state": 0.39}}], "agreement_of_the_functionals_on_those_shifts": {"margin": 0.1, "all methods": {"on_each_atom's_sign": {"agree": 4, "disagree": 0, "too_close_to_tell": 1}, "on_each_pair's_order": {"agree": 8, "disagree": 0, "too_close_to_tell": 2}}, "r²SCAN against HSE06": {"on_each_atom's_sign": {"agree": 4, "disagree": 0, "too_close_to_tell": 1}, "on_each_pair's_order": {"agree": 8, "disagree": 0, "too_close_to_tell": 2}, "mean_difference": 0.0, "mean_absolute_difference_as_percent_of_the_mean_size": 2.0, "mean_absolute_difference_in_changes_between_atoms_as_percent_of_their_mean_size": 2.2}, "PBEsol against HSE06": {"on_each_atom's_sign": {"agree": 4, "disagree": 0, "too_close_to_tell": 1}, "on_each_pair's_order": {"agree": 8, "disagree": 0, "too_close_to_tell": 2}, "mean_difference": -0.042, "mean_absolute_difference_as_percent_of_the_mean_size": 7.1, "mean_absolute_difference_in_changes_between_atoms_as_percent_of_their_mean_size": 5.1}}, "PBEsol's initial-state shifts of all the C atoms, with no hole": [{"layer": "4H-SiC", "bonded_to": "three Si and one H", "atoms": 7, "mean_eV": -0.08, "range_eV": [-0.22, 0.5]}, {"layer": "4H-SiC", "bonded_to": "three Si and one O", "atoms": 3, "mean_eV": 1.6, "range_eV": [1.56, 1.62]}, {"layer": "4H-SiC", "bonded_to": "four Si", "atoms": 81, "mean_eV": -0.02, "range_eV": [-1.47, 0.32]}], "median minutes for one hole on 32 CPUs, with each functional starting from the last one's orbitals": {"PBEsol": 3.4, "r²SCAN": 4.2, "HSE06": 19.0}, "run_times": ["single points of the ground state in VASP, in PBEsol, then r²SCAN, then HSE06 (280 atoms): 1,811 s on 32 vCPUs (AMD EPYC).", "single points with a core hole in VASP, in PBEsol, then r²SCAN, then HSE06, 5 runs (280 atoms): 1,352 to 2,045 s each on 32 vCPUs (AMD EPYC)."]}